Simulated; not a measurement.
{"formula": "MgNiSnO4", "space_group": "Imma", "property": "altermagnetism and spin splitting", "method": {"name": "r²SCAN+U (U = 2.4 eV on Ni)", "program": "dft", "known_error": "Its classing of a given order agreed with a second analysis for all 137 antiferromagnets in our tests, so it is as sure as the calculated order and structure."}, "notes": ["The values leave out spin–orbit coupling.", "The remaining notes are on the crystal's structure and ground state.", "In our tests on oxides of divalent Mn or Ni, the gap in r²SCAN with a U was mostly too narrow, by up to 1.8 eV.", "r²SCAN+U can choose the wrong magnetic order, or give one to a crystal that really has none."], "values": {"is_altermagnet": false, "largest_spin_moment_within_a_sphere_μB": 1.7, "best_other_order_less_best_altermagnet_meV_per_magnetic_atom": -9.5}, "structure": {"cell": {"a": 6.034, "b": 6.218, "c": 8.562}, "sites": [["Mg", "4e", 0, 0.25, 0.6344], ["Ni", "4c", 0.25, 0.25, 0.25], ["Sn", "4a", 0, 0, 0], ["O", "8h", 0, 0.0173, 0.2369], ["O", "8i", 0.2327, 0.25, 0.0035]], "relaxed_in": "r²SCAN+U (U = 2.4 eV on Ni)", "starting_structure": "a calculated one from the Alexandria database"}, "ground_state": {"method": "r²SCAN+U", "program": "dft", "energy_above_hull_meV_per_atom": 12, "magnetic_order": "antiferromagnetic"}, "notes_on_the_results": {"notes": ["In the calculated order, spins are parallel out to 3.02 Å, and opposed in all of the Ni–Ni pairs at 5.29 Å and in none at 6.03 Å. The real crystal's pattern can be another.", "It isn't an altermagnet, since a translation takes one spin's atoms to the other's, which makes the two spins' bands the same at every k-point. Of the orders that were searched, the best altermagnet lies 9.5 meV per Ni higher. That compares the best order of each sort on the structure and k-points of the search's rougher runs, and so leaves out what each gains by relaxing."]}}